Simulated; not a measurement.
{"formula": "V2AtCl5", "space_group": "Pm", "property": "refractive index and optical absorption", "method": {"name": "r²SCAN+U+rVV10 by independent particles, moved to HSE06's gap, without excitons, local fields, phonons or spin–orbit coupling", "program": "dft", "known_error": "We have no test on magnets, and in our tests on 54 other crystals with direct gaps over 1.2 eV, it missed the refractive index measured below the gap by 3% on average."}, "notes": ["Spin–orbit coupling, which is left out, may change the gap and this spectrum.", "HSE06 can hold up moments and open a false gap in a compound that is really a metal, as many with one d electron or a mixed valence are.", "The onsets share the error of HSE06's gap. In our tests on 44 magnetic insulators of 3d metals, HSE06 missed the measured gap, mostly an edge of absorption, by 0.7 eV on average, and was usually too wide.", "The remaining notes are on the crystal's structure and ground state.", "The crystal's structure is within 0.1 Å of space group Amm2.", "Nearly all the compounds of At from which the hull is built are copies of like elements' compounds, so a missing competing phase is likelier than usual.", "Spin–orbit coupling, left out unless a result names it, is strong in At. In our r²SCAN tests it raised four astatides' formation energies by 0.2 eV per At atom, lowered KAtF₄'s by as much, and narrowed the astatides' gaps by up to 0.9 eV.", "The ground state's two gaps alone don't show whether spin–orbit coupling has inverted the bands.", "In our tests on five chlorides and bromides, the gap in r²SCAN with a U was up to 1.5 eV too narrow.", "With spin–orbit coupling a gap in r²SCAN+U+rVV10 is usually too narrow, unless the bands are inverted, so it needn't be nearer the real one than the gap without.", "r²SCAN+U+rVV10 can choose the wrong magnetic order, or give one to a crystal that really has none.", "With a U, an order of the d orbitals can distort a crystal far more than it really does."], "values": {"refractive_index_at_long_wavelengths": 2.1, "electronic_permittivity": 4.4, "refractive_index_at_589_nm": 2.57, "refractive_index_at_589_nm_by_polarisation": {"at 28° from c": 2.16, "along b": 2.56, "at 55° from a": 2.98}, "birefringence_at_long_wavelengths": 0.253, "birefringence_at_589_nm": 0.824, "abbe_number": null, "onset_of_direct_absorption_at_1_per_μm_eV": 2.06, "onset_above_band_gap_eV": 0.03, "onset_of_direct_absorption_at_10_per_μm_eV": 2.23, "direct_absorption_at_589_nm_per_μm": 6.7, "efficiency_of_an_ideal_solar_cell_0.5_μm_thick_by_direct_absorption_percent": 19.7}, "structure": {"cell": {"a": 6.335, "b": 6.024, "c": 6.343, "beta": 116.37}, "sites": [["V", "2c", 0, 0.2538, 0], ["At", "1a", 0.3554, 0, 0.3503], ["Cl", "1a", 0.0187, 0, 0.7167], ["Cl", "1a", 0.7138, 0, 0.0083], ["Cl", "1b", 0.2832, 0.5, 0.9783], ["Cl", "1b", 0.7135, 0.5, 0.7172], ["Cl", "1b", 0.9784, 0.5, 0.2865]], "relaxed_in": "r²SCAN+U+rVV10 (U = 1 eV on V)", "starting_structure": "a guess, made by putting other elements into another crystal's structure, with its cell estimated from like compounds, by learned potentials and a fit to DFT's volumes"}, "ground_state": {"method": "r²SCAN+U+rVV10", "program": "dft", "energy_above_hull_meV_per_atom": 109, "magnetic_order": "antiferromagnetic"}, "notes_on_the_results": {"notes": ["Every transition is moved up by 0.97 eV, which makes the least direct gap 2.06 eV, as in HSE06. The band gap in HSE06 is 2.04 eV, and without phonons nothing is absorbed between the two.", "The transition across r²SCAN+U+rVV10's least direct gap is weak: its Kane energy 2|p|²/m is 0.08 eV, as a mean over polarisations. No transition at that point up to 3.0 eV higher has a mean Kane energy of 1 eV.", "The polarisations' onsets lie close together: their spread, from where one reaches 1 per μm to where all do, is 0.07 eV.", "Up to 9 eV, the mean ε₂, smoothed by 0.1 eV, has peaks of 2.1 at 2.3 eV, 4.5 at 5.0 eV, 3.6 at 6.3 eV and 3.5 at 7.0 eV.", "Light of 589 nm lies above the direct gap, so the index there is the real part of a complex one, which we haven't tested and which can change fast with the wavelength. The mean index doesn't rise from 656 nm to 486, where it is 2.31 and 1.96, so it has no Abbe number.", "The mean indices, the absorption, its onsets and the efficiency are from n and k averaged over the three principal polarisations, whose permittivities are the eigenvalues of the complex tensor. The electronic permittivity is the mean of those eigenvalues in the static limit, and so needn't be the mean index squared. At 589 nm the three polarisations have indices of 2.16, 2.56 and 2.98, and coefficients 4πk/λ of 2.3, 0.32 and 18 per μm. Where the polarisations differ much, a real film or powder can be far from their mean, depending on its grains' size and orientation.", "Sunlight (AM1.5G) offers 13.8 mA/cm² above the band gap of 2.04 eV, of which a film 500 nm thick on a mirror, with no reflection at its front, absorbs 12.3. With only the radiative loss of a perfect absorber with that gap, a film's efficiency would be 19.7%.", "In a magnet one shift for all transitions is crude, and those within an ion's own shell, which colour many such crystals, are missing. Local fields would lower the index and the absorption most for light polarised perpendicular to its chains. With At, spin–orbit coupling could lower the edge by anything from almost nothing to about 1.2 eV, and no value from this spectrum is corrected for that. If p, d or f levels of At form a band edge, spin–orbit coupling mixes them, which can brighten a weak or forbidden transition, though not one that parity forbids.", "The remaining notes are on the crystal's structure and ground state.", "The crystal's relaxation began in space group Amm2 with 8 atoms in the primitive cell, and didn't keep that symmetry."]}, "run_times": {"this_property": ["HSE06 single point with band energies (16 atoms, 18 k-points, bands at 8 k-points, spin-polarised): 2.8 min on 16 vCPUs (Intel Xeon).", "r²SCAN+U+rVV10 single point with independent-particle optics, 2 runs (16 atoms, 90 k-points, spin-polarised): 1.9 min (1 k-point for the optics, 45 empty bands) and 37 min (98 empty bands, k·p interpolation between the k-points) on 16 vCPUs (Intel Xeon).", "Together these used 11 vCPU-hours."]}}